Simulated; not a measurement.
{"formula": "MgAgSb", "space_group": "I-4c2", "property": "point defect", "of": {"defect": "Li on Mg's site"}, "method": {"name": "r²SCAN supercell at one k-point, searched from several starting structures in PBEsol, corrected for its size, and set against HSE06's band edges", "program": "VASP 6.6.1, with our DFT code for the band edges and the permittivity, and pydefect 0.10.1 for the correction", "known_error": "Twenty-four acceptors' levels were 0.26 eV from measured ones on average, and mostly too deep; formation energies were 0.5 eV off for Schottky and Frenkel pairs, nearly all in halides, and a like calculation of neutral oxygen vacancies was 0.8 eV off."}, "notes": ["Charges from +1 to −1 were calculated, in a supercell of 96 atoms whose images lie 13.0 Å apart. There, at one mean-value k-point, away from Γ, VASP relaxed eight defect structures with PBEsol, and then, with r²SCAN, the best at each charge that the defect held. A relaxation stops, often at its first step in the second functional, once it is predicted to gain under 4 meV more in the first or 8 meV in the second, and that gain is counted. One that runs out of steps may have up to 50 meV left. The size correction (after Kumagai and Oba) uses a static permittivity of 31 to 32 by axis.", "Only the nearest neighbours are listed, so longer bonds may be left out."], "caution": "Some of these results are doubtful; see the notes after them.", "structure": {"cell": {"a": 9.221, "c": 12.653}, "sites": [["Mg", "16i", 0.0276, 0.2809, 0.1133], ["Ag", "4a", 0, 0, 0.25], ["Ag", "4b", 0, 0, 0], ["Ag", "8e", 0.2801, 0.2801, 0.25], ["Sb", "16i", 0.0267, 0.2661, 0.3832]], "relaxed_in": "r²SCAN", "starting_structure": "a measured one from the Crystallography Open Database"}, "values": {"host_band_gap_eV": 0.3, "stable_charges": [0, -1], "transition_levels": [{"charges": "0/-1", "above_valence_band_eV": 0.0, "below_conduction_band_eV": 0.29, "kind": "shallow acceptor"}], "formation_energy_with_fermi_level_at_valence_band_top_eV": {"0": 0.25, "-1": 0.25}, "formation_energy_with_fermi_level_in_mid_gap_eV": 0.11, "growth_for_these_energies": {"favours_the_defect": "most", "chemical_potentials_from_elements_at_0_K_eV": {"Li": -1.24, "Mg": -0.86}, "in_equilibrium_with": ["the phases into which the crystal would decompose, in its place", "elemental Sb", "solid Mg₃Sb₂ from the Materials Project", "solid LiMgSb from the Materials Project"]}}, "ground_state": {"method": "r²SCAN", "program": "our DFT code", "energy_above_hull_meV_per_atom": 23, "magnetic_order": "none"}, "notes_on_the_results": {"notes": ["Aligned by the mean electrostatic potential, HSE06's valence-band top lies 0.17 eV below r²SCAN's, and its conduction-band bottom 0.10 eV below r²SCAN's, whose gap is 0.22 eV with the supercell's settings. These values leave out spin–orbit coupling, which hardly changes the ground state's gap. Unless it is said below, a deep level stays put while those edges move, so its depth changes by that edge's shift.", "The level (0/−1) is shallow: no deeper state of its hole was found by a search that began in PBEsol, and a hydrogen-like model with a calculated band mass of 0.26 free-electron masses binds it by under 0.01 eV.", "At a charge of −1, it has 4 Ag at 2.89 to 3.07 Å and 5 Sb at 2.94 to 3.43 Å, where Mg had 4 Ag at 2.90 to 3.12 Å and 5 Sb at 2.96 to 3.42 Å.", "These energies put the crystal 23 meV per atom above its competing phases of other formulas, which is within the functional's error, so it is taken as level with them, which narrows the chemical potentials' range or fixes them.", "With the Fermi level less than 0.04 eV below the conduction-band bottom its energy is below zero, so it would form until it had pushed the Fermi level back.", "Another form of this crystal is 3 meV per atom lower, so this one may be unstable to a distortion that this supercell can't hold.", "The remaining notes are on the crystal's structure and ground state.", "In r²SCAN, a gap as narrow as this crystal's is often half the real one, or less."]}, "run_times": {"this_property": ["Our DFT code, r²SCAN single point (24 atoms, 16 k-points): 24 s on 4 vCPUs (Intel Xeon).", "Our DFT code, HSE06 single point with band energies, 3 runs (24 atoms, 3×3×3 k-mesh): from 3.2 min (bands at 4 k-points) to 5.4 min (bands at 10 k-points) on 32 vCPUs (Intel Xeon), summing to 14 min.", "Our DFT code, r²SCAN single point with band energies (24 atoms, 75 k-points, bands at 4 k-points): 71 s on 4 vCPUs (Intel Xeon).", "Our DFT code, r²SCAN DFPT Γ-point phonons, permittivity and Born charges with their ground state (24 atoms, 75 k-points, 8×8×8 k-mesh for the density and further k-points of its own for the field's response): 21 min on 16 vCPUs (Intel Xeon).", "pydefect, finite-size charge corrections, 7 runs: 2 s each on 4 vCPUs (AMD EPYC), summing to 14 s.", "Its runs, timed or not, include those on the perfect crystal, and any on an element, but not those behind its hull of competing phases."]}}